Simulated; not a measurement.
{"property": "energy of a planar fault", "host": "GaSb", "host_structure": "zinc-blende", "fault": "coherent twin boundary on (1 1 1)", "condition": "+3% of normal strain", "series": ["The coherent twin boundary on (1 1 1) in zinc-blende GaSb, by normal strain"], "definition": "The energy is the excess over the perfect crystal, for each unit of the fault's area. The twin is a rotated one, which keeps the crystal's polarity. The strain lies along the normal, with the plane's lattice held. Every functional's energy is at r²SCAN's constant normal stress, and counts the work done against that, which is most of the strain's effect, so their agreement on it says little.", "method": "r²SCAN, with plane waves and PAW, in a periodic cell of 40 atoms with no vacuum, and two boundaries in its 73 Å. The stacking defines the structure, so none was searched for. The atoms and the cell relaxed along the normal, keeping the threefold symmetry. The plane waves faded out smoothly about a cutoff of 360 eV, with Gaussian smearing of 0.01 eV, and energies are taken to zero width. It was relaxed on 6×6×1 k-points, and its energy is on 11×11×1. The DFT code's search for lower electronic states ran on each final structure, and included magnetic ones. HSE06, PBEsol and LDA repeated it as single points on r²SCAN's structures, at 300, 300 and 300 eV. The structures were scaled by 0.997 for PBEsol and 0.986 for LDA, which brings the pure host to that functional's own volume. HSE06 took the coarser mesh, and its energies add r²SCAN's change from that to the finer one. TASK gave band edges alone. There is no spin–orbit coupling, and no vibration or temperature. Neighbours are listed out to 3.24 Å, or to 1.22 times the nearest one's distance if that is more.", "known_errors": "Against measured intrinsic, I2 and single Shockley faults in 20 semiconductors, the median error was 10% (6 mJ/m²) in r²SCAN, 11% in HSE06, 18% in PBEsol and 29% in LDA. r²SCAN missed by a factor of 1.7 to 4.6 in ZnO, where it was low, and in GaN, InN, BeO, ZnS and ZnSe, where it was high. Other stackings' energies weren't checked. Cells half as long again moved 14 faults' energies by 1.2 mJ/m² (0.5%) on average, and at most by 9 (2.5%). The effect of strain or of carriers hasn't been checked against measurements.", "fault_energy_mJ_per_m2": {"r2SCAN": 18.5, "HSE06": 16.9, "PBEsol": 18.1, "LDA": 18.7}, "agreement": "The methods agree on the sign. They span 1.8, or 10% of their mean size.", "band_edges": {"about": "These are one-electron levels of the repeated cell, with no exciton. Each shift is from the perfect crystal's edge, aligned by the atoms' potentials midway between faults, and a narrowing over the gap means that the bands overlap. r²SCAN looked for the edges at the crystal's valleys and along lines of the plane's zone, and the other functionals took its best k-points, which are in the cell's first two reciprocal vectors. A share is a level's within 4 Å of a fault's middle, where 20% of the atoms lie. A level that the fault binds weakly or repels depends on the faults' spacing, and on the field that their steps of potential leave between them. A shift away from the gap comes from the repetition, and a lone fault has none. Against 12 measured falls of an exciton's energy at stacking faults, HSE06's narrowing had a median error of 23% (0.03 eV). It was within 15% for six of seven faults in 4H-SiC and 78% too large for the (4,1) fault, and 31 to 52% too small in GaN, ZnO and GaAs. Other boundaries' levels weren't checked. Cells half as long again moved five narrowings by 0.02 eV (14%) on average, and more than doubled 3C-SiC's, which is polar.", "HSE06": {"perfect_gap_eV": 0.447, "narrowing_eV": 0.001, "last_filled_level": {"shift_eV": 0.009, "share_near_a_fault": 0.27, "k_in_the_plane": [0.0, 0.0]}, "first_empty_level": {"shift_eV": 0.008, "share_near_a_fault": 0.19, "k_in_the_plane": [0.0, 0.0]}}, "r2SCAN": {"perfect_gap_eV": 0.125, "narrowing_eV": 0.0, "last_filled_level": {"shift_eV": 0.01, "share_near_a_fault": 0.27, "k_in_the_plane": [0.0, 0.0]}, "first_empty_level": {"shift_eV": 0.01, "share_near_a_fault": 0.19, "k_in_the_plane": [0.0, 0.0]}}, "TASK": {"perfect_gap_eV": 0.537, "narrowing_eV": 0.0, "last_filled_level": {"shift_eV": 0.008, "share_near_a_fault": 0.26, "k_in_the_plane": [0.0, 0.0]}, "first_empty_level": {"shift_eV": 0.008, "share_near_a_fault": 0.19, "k_in_the_plane": [0.0, 0.0]}}, "agreement_on_the_narrowing": "Every method is within 0.01 of zero."}, "rise_in_an_electron's_potential_energy_across_the_fault_towards_the_cation_face_eV": {"r2SCAN": -0.011, "HSE06": -0.009, "PBEsol": -0.012, "LDA": -0.013}, "at_the_fault_r2SCAN": {"energy_for_each_cell_of_the_plane_meV": 18.8, "area_of_that_cell_ang2": 16.28, "on_the_coarser_mesh_mJ_per_m2": 17.6, "expansion_along_the_normal_ang": 0.005, "layers_by_cubic_or_hexagonal_stacking": "ccccchccccccccchcccc", "nearest_inequivalent_atoms": [{"element": "Ga", "height_ang": -5.01, "stacking": "cubic", "neighbours_ang": "3 Sb at 2.672, 1 Sb at 2.709", "bader_charge_e": 0.38}, {"element": "Sb", "height_ang": -2.3, "stacking": "cubic", "neighbours_ang": "3 Ga at 2.673, 1 Ga at 2.709", "bader_charge_e": -0.38}, {"element": "Ga", "height_ang": -1.36, "stacking": "hexagonal", "neighbours_ang": "3 Sb at 2.673, 1 Sb at 2.727", "bader_charge_e": 0.38}, {"element": "Sb", "height_ang": 1.36, "stacking": "hexagonal", "neighbours_ang": "3 Ga at 2.673, 1 Ga at 2.727", "bader_charge_e": -0.38}, {"element": "Ga", "height_ang": 2.3, "stacking": "cubic", "neighbours_ang": "3 Sb at 2.673, 1 Sb at 2.707", "bader_charge_e": 0.38}, {"element": "Sb", "height_ang": 5.01, "stacking": "cubic", "neighbours_ang": "3 Ga at 2.672, 1 Ga at 2.707", "bader_charge_e": -0.38}]}, "perfect_crystal_r2SCAN": {"space_group": "F-43m (216)", "unstrained_cell_to_which_the_indices_refer": {"a_ang": 6.132, "b_ang": 6.132, "c_ang": 6.132, "alpha": 90.0, "beta": 90.0, "gamma": 90.0}, "bulk_modulus_at_fixed_shape_and_sites_GPa": 54, "unstrained_gap_eV": 0.42, "stress_xx_yy_zz_GPa_tension_positive": [0.6, 0.6, 3.1], "atoms": [{"element": "Sb", "neighbours_ang": "3 Ga at 2.673, 1 Ga at 2.710", "bader_charge_e": -0.38}, {"element": "Ga", "neighbours_ang": "3 Sb at 2.673, 1 Sb at 2.710", "bader_charge_e": 0.38}]}, "structure_r2SCAN": {"space_group": "P6_3mc (186)", "cell_ang": [[4.336, 0.0, 0.0], [2.168, 3.755, 0.0], [0.0, 0.0, 72.947]], "atoms_ang": ["Ga 0.000 0.000 -0.006", "Sb 0.000 0.000 2.705", "Ga 4.336 2.504 3.640", "Sb 4.336 2.504 6.351", "Ga 2.168 1.252 7.286", "Sb 2.168 1.252 9.997", "Ga 0.000 0.000 10.932", "Sb 0.000 0.000 13.643", "Ga 4.336 2.504 14.578", "Sb 4.336 2.504 17.287", "Ga 2.168 1.252 18.225", "Sb 2.168 1.252 20.951", "Ga 4.336 2.504 21.888", "Sb 4.336 2.504 24.596", "Ga 0.000 0.000 25.530", "Sb 0.000 0.000 28.241", "Ga 2.168 1.252 29.176", "Sb 2.168 1.252 31.887", "Ga 4.336 2.504 32.822", "Sb 4.336 2.504 35.533", "Ga 0.000 0.000 36.468", "Sb 0.000 0.000 39.179", "Ga 2.168 1.252 40.114", "Sb 2.168 1.252 42.825", "Ga 4.336 2.504 43.760", "Sb 4.336 2.504 46.471", "Ga 0.000 0.000 47.406", "Sb 0.000 0.000 50.117", "Ga 2.168 1.252 51.051", "Sb 2.168 1.252 53.761", "Ga 4.336 2.504 54.698", "Sb 4.336 2.504 57.425", "Ga 2.168 1.252 58.362", "Sb 2.168 1.252 61.069", "Ga 0.000 0.000 62.003", "Sb 0.000 0.000 64.714", "Ga 4.336 2.504 65.649", "Sb 4.336 2.504 68.360", "Ga 2.168 1.252 69.295", "Sb 2.168 1.252 72.006"]}, "run_times": ["r²SCAN relaxation of the perfect crystal, in the DFT code (2 atoms): 9 s on 8 vCPUs (AMD EPYC).", "r²SCAN relaxation of a fault, with single points of it and of the perfect crystal, in the DFT code (40 atoms): 601 s on 16 vCPUs (Intel Xeon 6975P-C).", "HSE06 single points on r²SCAN's structures, in the DFT code (40 atoms): 1,935 s on 16 vCPUs (Intel Xeon).", "PBEsol search for the perfect crystal's volume, in the DFT code (2 atoms): 5 s on 8 vCPUs (AMD EPYC).", "PBEsol single points on r²SCAN's structures, in the DFT code (40 atoms): 451 s on 16 vCPUs (Intel Xeon).", "LDA search for the perfect crystal's volume, in the DFT code (2 atoms): 4 s on 8 vCPUs (AMD EPYC).", "LDA single points on r²SCAN's structures, in the DFT code (40 atoms): 375 s on 16 vCPUs (Intel Xeon).", "TASK single points on r²SCAN's structures, in the DFT code (40 atoms): 784 s on 16 vCPUs (AMD EPYC)."]}